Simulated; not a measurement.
{"formula": "Mg2In2Se5", "space_group": "P-3m1", "property": "point defect", "of": {"defect": "V on Mg's site"}, "method": {"name": "HSE06 supercell at one k-point, with the atoms held where r²SCAN+rVV10 left them after a search in PBEsol, and corrected for its size", "program": "VASP 6.6.1, with our DFT code for the band gap and the permittivities, and pydefect 0.10.1 for the correction", "known_error": "Twelve levels of V to Ni in five semiconductors, none an oxide or halide, lay 0.2 eV too near the valence band on average and up to 0.75."}, "notes": ["Charges from +3 to −1 were calculated, in a supercell of 63 atoms whose images lie 10.6 Å apart. There, at one mean-value k-point, away from Γ, VASP relaxed 28 defect structures with PBEsol, and then, with r²SCAN+rVV10, the best at each charge that the defect held. A relaxation stops, often at its first step in the second functional, once it is predicted to gain under 4 meV more in the first or 8 meV in the second, and that gain is counted. One that runs out of steps may have up to 50 meV left. The size correction (after Kumagai and Oba) uses a static permittivity of 9.0 to 13.5 by axis.", "VASP then ran HSE06 on five of the defect's structures and on the perfect cell, with the atoms held. Those are the states that were stable in r²SCAN or might become so, with any other spin that lay lowest in PBEsol but that neither of the two could hold, and the hybrid hasn't tested any other charge. The valence-band top is the perfect cell's highest level, moved by r²SCAN's step from its k-point to the true top, and the gap of 1.4 eV is HSE06's by our DFT code.", "Where V has a partly filled d or f shell, its levels are less sure, since its structures and spins come from semilocal functionals, and a hybrid too can misplace such a shell.", "Only the nearest neighbours are listed, so longer bonds may be left out."], "caution": "The crystal's structure or ground state is in some doubt; see the notes after the results.", "structure": {"cell": {"a": 4.021, "c": 16.431}, "sites": [["Mg", "2d", "1/3", "2/3", 0.0957], ["In", "2d", "1/3", "2/3", 0.6714], ["Se", "1a", 0, 0, 0], ["Se", "2d", "1/3", "2/3", 0.404], ["Se", "2d", "1/3", "2/3", 0.8233]], "relaxed_in": "r²SCAN+rVV10", "starting_structure": "a calculated one, made by putting other elements into a structure from the Materials Project or the Crystallography Open Database and relaxing it with the learned potential PET-OMat"}, "values": {"host_band_gap_eV": 1.45, "stable_charges": [1, 0], "transition_levels": [{"charges": "+1/0", "above_valence_band_eV": 0.96, "below_conduction_band_eV": 0.48}]}, "ground_state": {"method": "r²SCAN+rVV10", "program": "our DFT code", "energy_above_hull_meV_per_atom": 11, "magnetic_order": "none"}, "notes_on_the_results": {"notes": ["As the Fermi level rises through the gap, the defect's charge goes from +1 to 0. (+1/0) lies 0.96 eV above the valence-band top and 0.48 eV below the conduction-band bottom. No negative state was found to be stable in the gap.", "Counting from the valence-band top, the study from r²SCAN+rVV10's energies, in the same gap, has (+2/+1) at 0.22 eV; (+1/0) at 1.02 eV.", "At a charge of +1, with two unpaired electrons and 92% of the atoms' spin on one V, it has 6 Se at 2.58 to 2.67 Å, where Mg had 6 Se at 2.68 to 2.80 Å. At a charge of 0, with three unpaired electrons and 95% of the atoms' spin on one V, it has 6 Se at 2.60 to 2.75 Å, where Mg had 6 Se at 2.68 to 2.80 Å.", "In HSE06 some of the charge is in a band at a charge of −1, so that state is left out.", "The remaining notes are on the crystal's structure and ground state.", "At its size, the gap in r²SCAN+rVV10 is typically 20 to 40% too narrow, by our tests, and can be under half the real one."]}, "run_times": {"this_property": ["Our DFT code, r²SCAN single point, 2 runs (9 atoms): 5 s (72 k-points) and 7 s (225 k-points) on 4 vCPUs.", "Our DFT code, r²SCAN single point with band energies, 2 runs (9 atoms, 72 k-points): 6 s (bands at 4 k-points) and 10 s (bands at 59 k-points) on 4 vCPUs.", "Our DFT code, HSE06 single point (9 atoms, 98 k-points): 62 s on 16 vCPUs (Intel Xeon).", "Our DFT code, r²SCAN single point with band energies (9 atoms, 98 k-points, bands at 4 k-points): 7 s on 4 vCPUs (Intel Xeon 6975P-C).", "Our DFT code, r²SCAN DFPT Γ-point phonons, permittivity and Born charges with their ground state (9 atoms, 144 k-points, 288-point k-mesh for the density and further k-points of its own for the field's response): 3.3 min on 4 vCPUs (AMD EPYC 9R45).", "pydefect, finite-size charge corrections, 35 runs: 2 to 4 s each on 4 vCPUs, summing to 77 s.", "Its runs, timed or not, include those on the perfect crystal, and the semilocal search for the defect's structures."]}}